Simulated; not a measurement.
{"formula": "MoSi2", "space_group": "P6_222", "property": "a dopant's or impurity's charge states, levels and formation energy", "of": {"defect": "C on Si's site"}, "series": ["Guests on Si's site in MoSi2 (P6_222)", "C on Si's site in different crystals"], "results": {"r²SCAN": {"method": {"name": "r²SCAN supercell at one k-point, searched from several starting structures in PBEsol, corrected for its size, and set against HSE06's band edges, with the energies of the states that are stable or nearly so from a larger supercell of 162 atoms at four k-points", "program": "VASP 6.6.1 for the supercells and the alignment of the band edges, and our DFT code for the host's permittivities, gap in HSE06 and competing phases, with our own scripts for the search, the relaxations and the size correction", "known_error": "As it's run here, against 16 measured levels of s and p elements on a site (12 in Si or Ge), this method was 0.09 eV off on average, or 7% of the gap (34% at worst), where guessing mid-gap is 31% off. That passed our mark. It gave no value for 2 more. For impurities of all sorts it missed our pass mark in Ge, since it lacked over a fifth of the levels and it often mistook the change from one guest to another: 29 levels were 24% of the gap off on average, and mostly too high. The tests of the method as it's run here weren't blind: the calculation, and our rules for which values count, were refined after results on those cases had been seen, though nothing was fitted to them. Formation energies were checked only for 8 interstitial 3d metals in Si, and were 0.43 eV (16%) from measured ones on average, and mostly too low.", "formation_energies": "They are VASP's, all raised by 0.04 eV, which is our DFT code's difference from it on single points at a charge of 0, each with its own elements. That is because VASP's PAW files here are lighter."}, "values": {"host_band_gap_in_HSE06_eV": 0.54, "stable_charges": null, "transition_levels": [{"charges": "-1/-2", "above_valence_band_eV": null, "below_conduction_band_eV": null}, {"charges": "-2/-4", "above_valence_band_eV": 0.4, "below_conduction_band_eV": 0.14}], "formation_energy_with_fermi_level_at_valence_band_top_eV": {"-1": null, "-2": 4.17, "-4": 4.97}, "formation_energy_with_fermi_level_in_mid_gap_eV": null, "growth_for_these_energies": {"favours_the_defect": "most", "chemical_potentials_from_elements_at_0_K_eV": {"C": -0.1, "Si": -0.49}, "in_equilibrium_with": ["solid SiC from the Materials Project", "solid Mo₅Si₃ from the Materials Project"]}}, "bader_charges": {"method": "Bader's partition of r²SCAN's density in our DFT code, on VASP's structures and spins, in units of e. They are usually much smaller than formal charges.", "doubt": "For this defect, or for many in silicon, our DFT code warned of the partition, or left some electrons in basins without a nucleus. So all these charges may be far off.", "by_the_cell's_charge": {"0": {"guest": -1.38, "atom_that_it_replaces": -0.09, "nearest_neighbours": [{"element": "Mo", "count": 3, "mean_charge": 0.43, "in_the_perfect_crystal": 0.18}, {"element": "Si", "count": 1, "mean_charge": 0.49, "in_the_perfect_crystal": -0.09}]}, "−2": {"guest": -2.26, "atom_that_it_replaces": -0.09, "nearest_neighbours": [{"element": "Mo", "count": 1, "mean_charge": 0.36, "in_the_perfect_crystal": 0.18}, {"element": "Si", "count": 3, "mean_charge": 0.46, "in_the_perfect_crystal": -0.09}]}, "−4": {"guest": -2.63, "atom_that_it_replaces": -0.09, "nearest_neighbours": [{"element": "Mo", "count": 2, "mean_charge": 0.31, "in_the_perfect_crystal": 0.18}, {"element": "Si", "count": 3, "mean_charge": 0.64, "in_the_perfect_crystal": -0.09}]}}}, "second_code": {"method": "Our DFT code repeated the stable states in r²SCAN as single points on VASP's structures and spins, with its own PAW files and its own energies of the elements. It then searched each for a lower electronic state, with the spin free and the atoms held. The structures, the band edges, any change in a larger supercell and any hydrogen-like estimate are taken from the first calculation, so those aren't checked.", "search_by_charge": {"0": "It found no state more than 0.05 eV lower.", "−2": "It found no state more than 0.05 eV lower.", "−4": "It found no state more than 0.05 eV lower."}}}, "HSE06": {"method": {"name": "HSE06 supercell at one k-point, with the atoms relaxed from where r²SCAN left them after a search in PBEsol, and corrected for its size, with r²SCAN's changes of energy in a larger supercell of 162 atoms at four k-points", "program": "Our DFT code, after the semilocal runs in VASP 6.6.1, with our own scripts for the search, the relaxations and the size correction", "known_error": "As it's run here, against 18 measured levels of s and p elements on a site (13 in Si or Ge), this method was 0.08 eV off on average, or 9% of the gap (36% at worst), and mostly too high, where guessing mid-gap is 32% off. That passed our mark. For impurities of all sorts it missed our pass mark in Ge, since it lacked over a fifth of the levels and it often mistook the change from one guest to another: 30 levels were 24% of the gap off on average, and mostly too high. The tests of the method as it's run here weren't blind: the calculation, and our rules for which values count, were refined after results on those cases had been seen, though nothing was fitted to them."}, "values": {"host_band_gap_eV": 0.54, "stable_charges": null, "transition_levels": [{"charges": "0/-2", "above_valence_band_eV": null, "below_conduction_band_eV": null}, {"charges": "-2/-4", "above_valence_band_eV": null, "below_conduction_band_eV": null}]}, "second_code": {"method": "For a random sample, VASP repeated this study in HSE06 with its own PAW files, from the same structures of r²SCAN's, which it relaxed. It shares the host's gap, the step from the supercell's k-point to the valence-band top, the permittivity and r²SCAN's changes in a larger supercell. It tried only the spins that r²SCAN had, and made no search for a lower state.", "result": "Neither code has a settled deep level."}}, "DD-RSH-CAM": {"method": {"name": "DD-RSH-CAM supercell at one k-point, with the atoms relaxed from where r²SCAN left them after a search in PBEsol, and corrected for its size, with r²SCAN's changes of energy in a larger supercell of 162 atoms at four k-points", "program": "Our DFT code, after the semilocal runs in VASP 6.6.1, with our own scripts for the search, the relaxations and the size correction", "known_error": "As it's run here, against 16 measured levels of s and p elements on a site (13 in Si or Ge), this method was 0.10 eV off on average, or 10% of the gap (42% at worst), and mostly too high, where guessing mid-gap is 31% off. That passed our mark. It gave no value for 2 more. For impurities of all sorts it missed our pass mark in Ge, since it lacked over a fifth of the levels and it often mistook the change from one guest to another: 30 levels were 23% of the gap off on average, and mostly too high. The tests of the method as it's run here weren't blind: the calculation, and our rules for which values count, were refined after results on those cases had been seen, though nothing was fitted to them."}, "values": {"host_band_gap_eV": 0.36, "stable_charges": null, "transition_levels": [{"charges": "0/-2", "above_valence_band_eV": null, "below_conduction_band_eV": null}, {"charges": "-2/-4", "above_valence_band_eV": null, "below_conduction_band_eV": null}]}, "second_code": {"method": "For a random sample, VASP repeated this study in DD-RSH-CAM with its own PAW files, from the same structures of r²SCAN's, which it relaxed. It shares the host's gap, the step from the supercell's k-point to the valence-band top, the permittivity and r²SCAN's changes in a larger supercell. It tried only the spins that r²SCAN had, and made no search for a lower state.", "result": "Neither code has a settled deep level."}}}, "agreement": "This defect has settled charges or levels only in r²SCAN, so no other functional confirms them.", "explaining_quantities": {"about": "These are for the first supercell, and the charges that came out stable, except those whose energy is only an estimate. Each functional relaxes from the last one's structure, and stops once it's predicted to gain under 8 meV more (16 in r²SCAN, after its first step), so distances may be a few hundredths of an Å off its own minimum, or still the last one's. One k-point can split bonds that should be equal, by as much as 6% for a soft centre in a narrow gap, and so a splitting of that size doesn't show a real distortion. A guest's move off its site may be false too. Orbitals are Kohn–Sham ones at the supercell's one k-point, which misses the band edges, and count from that functional's own valence-band top with no correction for the cell's charge, so they aren't transition levels. The nearest atoms needn't all be bonded.", "host_band_edges_on_r²SCAN's_structure_with_the_mean_potentials_aligned": {"r²SCAN": {"valence_band_top_eV": 0.0, "conduction_band_bottom_eV": 0.16}, "HSE06": {"valence_band_top_eV": -0.21, "conduction_band_bottom_eV": 0.32}}, "host_static_permittivity_in_r²SCAN_principal_values": [47.0, 55.0, 55.0], "r²SCAN": {"moments_and_shares": "within VASP's atomic spheres", "nearest_atoms_of_the_replaced_atom_Å": {"Si": [2.54, 2.56, 2.6, 2.66, 2.68, 3.14, 3.15], "Mo": [2.56, 2.57, 2.63, 2.64, 2.67]}, "by_charge": {"0": {"is_settled": false, "no_atom_moved_in_this_functional": true, "nearest_atoms_Å": {"Si": [1.97, 2.58, 2.82, 2.94, 3.0, 3.06, 3.14, 3.2], "Mo": [2.06, 2.21, 2.21, 3.09]}, "guest_off_its_site_Å": 0.83, "largest_move_of_a_host_atom_Å": 0.17, "the_cell's_moment_μB": 0, "highest_filled_orbital": {"eV": -0.31, "percent_on_the_guest": 0}, "lowest_empty_orbital": {"eV": 0.18, "percent_on_the_guest": 13}}, "-2": {"is_settled": false, "no_atom_moved_in_this_functional": true, "nearest_atoms_Å": {"Si": [1.91, 2.01, 2.04, 3.07, 3.11, 3.27, 3.33, 3.51], "Mo": [2.18, 2.34, 2.67, 3.22]}, "guest_off_its_site_Å": 1.19, "largest_move_of_a_host_atom_Å": 0.14, "the_cell's_moment_μB": 0, "highest_filled_orbital": {"eV": -0.16, "percent_on_the_guest": 10}, "lowest_empty_orbital": {"eV": 0.43, "percent_on_the_guest": 5}}, "-4": {"is_settled": false, "nearest_atoms_Å": {"Si": [1.83, 1.9, 1.91, 3.06, 3.19, 3.21, 3.39, 3.52], "Mo": [2.14, 2.21, 3.21, 3.21]}, "guest_off_its_site_Å": 1.49, "largest_move_of_a_host_atom_Å": 0.24, "the_cell's_moment_μB": 0, "highest_filled_orbital": {"eV": -0.12, "percent_on_the_guest": 6}, "lowest_empty_orbital": {"eV": 0.58, "percent_on_the_guest": 1}}}}, "HSE06": {"moments_and_shares": "Hirshfeld's and Voronoi's, in our DFT code", "nearest_atoms_of_the_replaced_atom_Å": {"Si": [2.54, 2.56, 2.6, 2.66, 2.68, 3.14, 3.15], "Mo": [2.56, 2.57, 2.63, 2.64, 2.67]}, "by_charge": {"0": {"is_settled": false, "nearest_atoms_Å": {"Si": [1.96, 2.58, 2.82, 2.94, 3.01, 3.06, 3.14, 3.2], "Mo": [2.05, 2.2, 2.2, 3.11]}, "guest_off_its_site_Å": 0.85, "largest_move_of_a_host_atom_Å": 0.18, "the_cell's_moment_μB": 0, "highest_filled_orbital": {"eV": -0.34, "percent_on_the_guest": 0}, "lowest_empty_orbital": {"eV": 0.52, "percent_on_the_guest": 15}}, "-2": {"is_settled": false, "nearest_atoms_Å": {"Si": [1.91, 2.0, 2.03, 3.08, 3.12, 3.27, 3.33, 3.51], "Mo": [2.19, 2.35, 2.67, 3.22]}, "guest_off_its_site_Å": 1.2, "largest_move_of_a_host_atom_Å": 0.15, "the_cell's_moment_μB": 0, "highest_filled_orbital": {"eV": -0.22, "percent_on_the_guest": 11}, "lowest_empty_orbital": {"eV": 0.81, "percent_on_the_guest": 5}}, "-4": {"is_settled": false, "nearest_atoms_Å": {"Si": [1.82, 1.9, 1.9, 3.05, 3.19, 3.2, 3.38, 3.53], "Mo": [2.14, 2.21, 3.21, 3.22]}, "guest_off_its_site_Å": 1.51, "largest_move_of_a_host_atom_Å": 0.25, "the_cell's_moment_μB": 0, "highest_filled_orbital": {"eV": -0.17, "percent_on_the_guest": 7}, "lowest_empty_orbital": {"eV": 0.94, "percent_on_the_guest": 2}}}}, "DD-RSH-CAM": {"moments_and_shares": "Hirshfeld's and Voronoi's, in our DFT code", "nearest_atoms_of_the_replaced_atom_Å": {"Si": [2.54, 2.56, 2.6, 2.66, 2.68, 3.14, 3.15], "Mo": [2.56, 2.57, 2.63, 2.64, 2.67]}, "by_charge": {"0": {"is_settled": false, "nearest_atoms_Å": {"Si": [1.97, 2.58, 2.82, 2.94, 3.01, 3.06, 3.14, 3.2], "Mo": [2.05, 2.2, 2.2, 3.1]}, "guest_off_its_site_Å": 0.84, "largest_move_of_a_host_atom_Å": 0.17, "the_cell's_moment_μB": 0, "highest_filled_orbital": {"eV": -0.33, "percent_on_the_guest": 0}, "lowest_empty_orbital": {"eV": 0.36, "percent_on_the_guest": 14}}, "-2": {"is_settled": false, "nearest_atoms_Å": {"Si": [1.91, 2.0, 2.04, 3.07, 3.11, 3.27, 3.33, 3.51], "Mo": [2.19, 2.34, 2.67, 3.22]}, "guest_off_its_site_Å": 1.2, "largest_move_of_a_host_atom_Å": 0.15, "the_cell's_moment_μB": 0, "highest_filled_orbital": {"eV": -0.19, "percent_on_the_guest": 12}, "lowest_empty_orbital": {"eV": 0.6, "percent_on_the_guest": 5}}, "-4": {"is_settled": false, "nearest_atoms_Å": {"Si": [1.83, 1.9, 1.9, 3.05, 3.18, 3.2, 3.38, 3.53], "Mo": [2.13, 2.2, 3.21, 3.21]}, "guest_off_its_site_Å": 1.5, "largest_move_of_a_host_atom_Å": 0.24, "the_cell's_moment_μB": 0, "highest_filled_orbital": {"eV": -0.15, "percent_on_the_guest": 7}, "lowest_empty_orbital": {"eV": 0.75, "percent_on_the_guest": 2}}}}}, "structure": {"host": {"relaxed_in": "r²SCAN", "relaxed_by": "our DFT code", "cell": {"a": 4.584, "c": 6.577}, "sites": [["Mo", "3c", 0.5, 0, 0], ["Si", "6i", 0.1639, 0.3278, 0]], "starting_structure": "a calculated one from the Materials Project"}, "defect_in_r²SCAN": {"supercell_vectors_Å": [[0.0, -7.94, -6.577], [0.0, -7.94, 6.577], [-9.168, 0.0, -6.577]], "the_16_nearest_atoms_from_the_guest_by_charge_Å": {"0, not settled": [["Si", 1.67, 1.01, -0.24], ["Mo", 0.41, 0.26, 2.0], ["Mo", 1.53, -1.59, -0.17], ["Mo", -0.64, 2.11, -0.17], ["Si", 0.35, -1.01, -2.34], ["Si", -1.81, -1.04, 1.89], ["Si", 0.45, 1.6, -2.43], ["Si", -0.75, -2.9, -0.18], ["Si", -2.93, 0.85, -0.19], ["Mo", -1.87, 0.28, -2.44], ["Si", 0.4, -2.37, 2.02], ["Si", -1.9, 1.6, 2.02], ["Mo", -3.07, -1.75, -0.19], ["Si", 2.76, -1.05, 2.01], ["Si", 0.46, 2.92, 2.02], ["Mo", 2.73, 0.29, -2.4]], "-2, not settled": [["Si", -1.38, 0.06, 1.33], ["Si", 0.93, -1.2, 1.31], ["Si", -0.24, -1.83, -0.88], ["Mo", 1.01, 1.49, 1.24], ["Mo", 2.1, -0.51, -0.89], ["Mo", -2.46, -0.54, -0.89], ["Si", 2.01, 2.12, -0.95], ["Si", 0.86, 0.18, -2.98], ["Mo", -1.38, -2.6, 1.29], ["Si", -2.35, 2.09, -0.9], ["Si", -1.31, 2.78, 1.28], ["Si", 3.26, 0.12, 1.31], ["Si", -1.3, -1.15, -3.07], ["Si", 0.94, 0.12, 3.46], ["Mo", -0.18, 3.53, -0.9], ["Mo", -1.36, 1.45, -3.15]], "-4, not settled": [["Si", 0.75, -1.1, 1.26], ["Si", -0.64, -1.48, -1.0], ["Si", -1.65, 0.2, 0.93], ["Mo", 0.77, 1.64, 1.14], ["Mo", 1.89, -0.31, -1.1], ["Si", 1.71, 2.28, -1.13], ["Si", 0.54, 0.33, -3.12], ["Mo", -2.99, -0.45, -1.06], ["Mo", -1.71, -2.48, 1.11], ["Si", 2.98, 0.29, 1.16], ["Si", 0.62, 0.29, 3.32], ["Si", -1.64, 2.92, 1.1], ["Si", -2.67, 2.19, -1.06], ["Si", 1.77, -3.05, -1.05], ["Si", -1.64, -0.99, -3.2], ["Si", -1.62, -1.04, 3.24]]}}}, "notes": {"on all the methods": ["Charges from +2 to −4 were calculated, in a supercell of 72 atoms whose images lie 10.3 Å apart. There, at one mean-value k-point, away from Γ, VASP relaxed 116 defect structures with PBEsol, and then, with r²SCAN, the best at each charge that the defect held. A relaxation stops, often at its first step in the second functional, once it is predicted to gain under 4 meV more in the first or 8 meV in the second (16 after its first step), and that gain is counted. One that runs out of steps may have up to 50 meV left. The size correction (after Kumagai and Oba) uses a static permittivity of 47 to 55 by axis. That permittivity may not be converged. Of the structures in PBEsol, 60 began from random distortions, at charges of 0, −1, −2, −3 and −4, and one of these came to no usable end. Where PBEsol left other forms near the best there, the lowest few were relaxed in r²SCAN too. Last, eight in PBEsol began from the best structure of a nearby charge. That stage, with its finds carried to nearby charges, lowered the first supercell's own state by 0.31 eV at −3 and 0.09 eV at −4. Since the first supercell's size can decide between close structures, one more of them, at a charge of −4, was relaxed in r²SCAN in a larger one too. No clearly lower state came of that.", "An electron that might trap itself beside it wasn't sought.", "Only the nearest neighbours are listed, so longer bonds may be left out.", "Every value leaves out spin–orbit coupling, which in r²SCAN hardly changes the host's gap.", "The host was relaxed with its symmetry kept. On a coarser k-mesh that both codes took, VASP's gap with the supercell's PAW files differs from our DFT code's in HSE06 by +0.002 eV (+0.4%), and in DD-RSH-CAM by −0.005 eV (−1.4%).", "DD-RSH-CAM's share of exact exchange comes from the electronic permittivity in r²SCAN, and wasn't made self-consistent. Fitted to the screening in the random-phase approximation on r²SCAN's bands, its inverse range is 1.50 Å⁻¹.", "The search can still miss a lower structure. In 91 settled defects of a random sample, twelve further random starting structures at each charge that they held lowered the least energy at some Fermi level by over 0.1 eV in 11, in r²SCAN's first supercell. The median of those falls was 0.4 eV (17% of the gap), and the largest 1.9 eV. Counting unstable charges too, 27 of 424 states fell by over 0.1 eV. This record's values include no such further random structures.", "At a charge of −3 and −4, the stage with random starts replaced the search's earlier state, for a gain of under 0.5 eV. That earlier state may not have gone on to any larger supercell or hybrid, where it could be the lower. ", "To scale any error here, 0.1 eV is 19% of this crystal's gap in HSE06. The tests and other runs of ours that the methods' notes cite mostly used earlier builds of the programs."], "on r²SCAN": ["Aligned by the mean electrostatic potential, HSE06's valence-band top lies 0.21 eV below r²SCAN's, and its conduction-band bottom 0.16 eV above r²SCAN's, whose gap is 0.16 eV with the supercell's settings. Unless it is said below, a deep level stays put while those edges move, so its depth changes by that edge's shift.", "With r²SCAN, VASP also relaxed the states that are stable or nearly so in a larger supercell, of 162 atoms whose images lie 13.2 Å apart, and corrected them likewise. That changed their energies by +0.13 eV at 0, +0.03 eV at −2 and +0.03 eV at −4. In that cell they and the perfect crystal were last relaxed with four k-points in place of one, which by itself changed their energies by up to 0.03 eV. The results include those changes, while the structures are the first cell's. Any other charge takes the change of the nearest one that was repeated. Counting from the valence-band top, the first cell alone gave (0/−2) unsettled at 0.34 eV; (−2/−4) unsettled at 0.40 eV. A still larger cell might move the formation energy by up to as much again, either way.", "The level (−1/−2) isn't settled: at a charge of −1, its hole might trap itself in so polar a crystal, and no distortion that would trap it was calculated. Whatever that state's energy, the charges 0 and −2 cross 0.29 eV above the valence-band top and 0.25 eV below the conduction-band bottom. The level (−2/−4) is where those two charges cross, but the charge −3 may be stable between them, since its hole might trap itself in so polar a crystal, and no distortion that would trap it was calculated. The charge of −2 may not be stable at all, since the state at a charge of −3 may lie lower.", "At a charge of 0, it has 2 Si at 1.97 to 2.58 Å and 3 Mo at 2.06 to 2.21 Å, where Si had 5 Si at 2.55 to 2.67 Å and 5 Mo at 2.57 to 2.67 Å (of which 2 Mo are now 3.09 to 3.54 Å away and 3 Si are now 2.82 to 3.06 Å away), and lies 0.8 Å off the site. At a charge of −2, it has 3 Si at 1.91 to 2.04 Å and 3 Mo at 2.18 to 2.67 Å, where Si had 5 Si at 2.55 to 2.67 Å and 5 Mo at 2.57 to 2.67 Å (of which 2 Mo are now 3.65 to 3.73 Å away and 3 Si are now 3.07 to 3.27 Å away), and lies 1.2 Å off the site. At a charge of −4, it has 3 Si at 1.83 to 1.91 Å and 2 Mo at 2.14 to 2.21 Å, where Si had 5 Si at 2.55 to 2.67 Å and 5 Mo at 2.57 to 2.67 Å (of which 3 Mo are now 3.21 to 4.04 Å away and 3 Si are now 3.06 to 3.61 Å away), and lies 1.5 Å off the site.", "The search stops at a charge of −4, though the defect may have room for more electrons. So a level may be missing, and the formation energy too high where the Fermi level is high. No sure result came of the search for a distortion that traps a hole at a charge of 0, so a lower state at a charge of +1 may have been missed.", "These further numbers aren't settled. States at a charge of −1 and −3 aren't counted, since a carrier might trap itself more deeply. If they are counted, then by r²SCAN's own states, at 0, −1, −2, −3 and −4, (0/−1) lies 0.25 eV above the valence-band top, the metastable (−3/−4) lies 0.22 eV below the conduction-band bottom and (−1/−2) lies 0.21 eV below the conduction-band bottom. The formation energy in mid-gap is then 3.57 eV, under the conditions of growth that favour the defect most.", "Whether a charge more positive than −1 is stable isn't known, since that turns on an energy that this method can't give.", "These numbers aren't settled, and are only for information. The charges that came out stable are 0, −2 and −4. With the Fermi level at the valence-band top, the formation energy came out at 3.58 eV at a charge of 0 and 4.16 eV or less at −1. A bound isn't a run's energy, but that of the next charge with a weakly bound carrier added. Counted from the valence-band top, the runs put the level (0/−2) at 0.29 eV. In mid-gap the formation energy came out at 3.58 eV.", "The level (−2/−4) lies inside r²SCAN's own conduction band, and would leave the gap if it moved with that edge to HSE06's.", "The chemical potentials rest on energies at 0 K in r²SCAN, by our DFT code, of the elements, the host and any competing phases, each relaxed within its symmetry and searched for lower magnetic states in small cells. Those phases were picked from lists of known and predicted crystals by earlier calculations and learned potentials' estimates, so one may have been missed. Unmeasured cells that seem to be only the host with a little of the guest weren't counted."], "on HSE06": ["Our DFT code then relaxed the perfect cell and six of the defect's structures in HSE06, on the same lattice. The perfect cell's atoms hardly moved. The valence-band top and the gap of 0.54 eV are HSE06's by our DFT code for the crystal's own cell, whose atoms were relaxed likewise, but on a k-mesh and with its symmetry kept. That hardly changed the gap.", "At each structure's end our DFT code searched for a lower electronic state, with the net spin free. The atoms were held in that search, so it can miss a state that is lower only once they have moved. For the states that count it found none more than 0.03 eV lower.", "With r²SCAN, VASP also relaxed the states that are stable or nearly so in a larger supercell, of 162 atoms whose images lie 13.2 Å apart, and corrected them likewise. That changed their energies by +0.13 eV at 0, +0.03 eV at −2 and +0.03 eV at −4. In that cell they and the perfect crystal were last relaxed with four k-points in place of one, which by itself changed their energies by up to 0.03 eV. HSE06 wasn't run in that cell, and its energies at those charges are given the same changes. Any other charge takes the change of the nearest one that was repeated.", "As the Fermi level rises through the gap, the defect's charge seems to go from 0 to −2, then −4. (0/−2) isn't settled: at a charge of −1, its hole might trap itself in so polar a crystal, and no distortion that would trap it was calculated. Whatever that state's energy, the charges 0 and −2 cross 0.25 eV above the valence-band top and 0.29 eV below the conduction-band bottom. The charge of 0 may not be stable at all, since the state at a charge of −1 may lie lower. (−2/−4) isn't settled: at a charge of −3, its hole might trap itself in so polar a crystal, and no distortion that would trap it was calculated. Whatever that state's energy, the charges −2 and −4 cross 0.28 eV above the valence-band top and 0.25 eV below the conduction-band bottom. The charge of −2 may not be stable at all, since the state at a charge of −3 may lie lower. No positive state was found to be stable in the gap.", "Counting from the valence-band top, the study from r²SCAN's energies, in the same gap, has (0/−2) unsettled at 0.29 eV; (−2/−4) unsettled at 0.40 eV. Not all of that study's levels are settled.", "At a charge of 0, it has 2 Si at 1.96 to 2.58 Å and 3 Mo at 2.05 to 2.20 Å, where Si had 5 Si at 2.55 to 2.67 Å and 5 Mo at 2.57 to 2.67 Å (of which 2 Mo are now 3.11 to 3.56 Å away and 3 Si are now 2.82 to 3.06 Å away), and lies 0.8 Å off the site. At a charge of −2, it has 3 Si at 1.91 to 2.03 Å and 3 Mo at 2.19 to 2.67 Å, where Si had 5 Si at 2.55 to 2.67 Å and 5 Mo at 2.57 to 2.67 Å (of which 2 Mo are now 3.67 to 3.75 Å away and 3 Si are now 3.08 to 3.27 Å away), and lies 1.2 Å off the site. At a charge of −4, it has 3 Si at 1.82 to 1.90 Å and 2 Mo at 2.14 to 2.21 Å, where Si had 5 Si at 2.55 to 2.67 Å and 5 Mo at 2.57 to 2.67 Å (of which 3 Mo are now 3.22 to 4.06 Å away and 3 Si are now 3.05 to 3.62 Å away), and lies 1.5 Å off the site.", "The defect's own relaxation in HSE06 gained 0.02 eV at 0, 0.01 eV at −2 and 0.02 eV at −4.", "The search stops at a charge of −4, though the defect may have room for more electrons. So a level may be missing where the Fermi level is high. No sure result came of the search for a distortion that traps a hole at a charge of 0, so a lower state at a charge of +1 may have been missed.", "These further numbers aren't settled. States at a charge of −1 and −3 aren't counted, since a carrier is held only weakly or loosely, and a distortion that wasn't calculated might trap it. If they are counted, then by HSE06's own states, at 0, −1, −2, −3 and −4, the metastable (−3/−4) lies 0.19 eV above the valence-band top, (0/−1) lies 0.22 eV above the valence-band top, (−1/−4) lies 0.25 eV below the conduction-band bottom, the metastable (−1/−2) lies 0.25 eV below the conduction-band bottom and the uncounted state at a charge of −3 misses being stable by 0.09 eV."], "on DD-RSH-CAM": ["Our DFT code then relaxed the perfect cell and six of the defect's structures in DD-RSH-CAM, on the same lattice. The perfect cell's atoms hardly moved. The valence-band top and the gap of 0.36 eV are DD-RSH-CAM's by our DFT code for the crystal's own cell, whose atoms were relaxed likewise, but on a k-mesh and with its symmetry kept. That hardly changed the gap. DD-RSH-CAM's share of exact exchange falls from 100% at short range to 4% at long range, which is the inverse of the crystal's electronic permittivity, and is half way between at 0.3 Å. Where a band edge is made of d levels whose shell isn't full, DD-RSH-CAM's gap can be far too wide: by 1 to 3 eV in the monoxides from MnO to NiO (Liu et al., 2020, J. Phys.: Condens. Matter 32, 015502). In our tests it is 0.7 eV too wide in TiO₂, whose shell is empty, and in LiCoO₂, whose cobalt has no moment, it is 6.5 eV where HSE06 gives 4.2.", "At each structure's end our DFT code searched for a lower electronic state, with the net spin free. The atoms were held in that search, so it can miss a state that is lower only once they have moved. For the states that count it found none more than 0.03 eV lower.", "With r²SCAN, VASP also relaxed the states that are stable or nearly so in a larger supercell, of 162 atoms whose images lie 13.2 Å apart, and corrected them likewise. That changed their energies by +0.13 eV at 0, +0.03 eV at −2 and +0.03 eV at −4. In that cell they and the perfect crystal were last relaxed with four k-points in place of one, which by itself changed their energies by up to 0.03 eV. DD-RSH-CAM wasn't run in that cell, and its energies at those charges are given the same changes. Any other charge takes the change of the nearest one that was repeated.", "As the Fermi level rises through the gap, the defect's charge seems to go from 0 to −2, then −4. (0/−2) isn't settled: at a charge of −1, its hole might trap itself in so polar a crystal, and no distortion that would trap it was calculated. Whatever that state's energy, the charges 0 and −2 cross 0.21 eV above the valence-band top and 0.15 eV below the conduction-band bottom. The charge of 0 may not be stable at all, since the state at a charge of −1 may lie lower. (−2/−4) isn't settled: at a charge of −3, its hole might trap itself in so polar a crystal, and no distortion that would trap it was calculated. Whatever that state's energy, the charges −2 and −4 cross 0.23 eV above the valence-band top and 0.13 eV below the conduction-band bottom. The charge of −2 may not be stable at all, since the state at a charge of −3 may lie lower. No positive state was found to be stable in the gap.", "Counting from the valence-band top, the study from r²SCAN's energies, in HSE06's gap of 0.5 eV, has (0/−2) unsettled at 0.29 eV; (−2/−4) unsettled at 0.40 eV. Not all of that study's levels are settled.", "At a charge of 0, it has 2 Si at 1.97 to 2.58 Å and 3 Mo at 2.05 to 2.20 Å, where Si had 5 Si at 2.55 to 2.67 Å and 5 Mo at 2.57 to 2.67 Å (of which 2 Mo are now 3.10 to 3.55 Å away and 3 Si are now 2.82 to 3.06 Å away), and lies 0.8 Å off the site. At a charge of −2, it has 3 Si at 1.91 to 2.04 Å and 3 Mo at 2.19 to 2.67 Å, where Si had 5 Si at 2.55 to 2.67 Å and 5 Mo at 2.57 to 2.67 Å (of which 2 Mo are now 3.66 to 3.74 Å away and 3 Si are now 3.07 to 3.27 Å away), and lies 1.2 Å off the site. At a charge of −4, it has 3 Si at 1.83 to 1.90 Å and 2 Mo at 2.13 to 2.20 Å, where Si had 5 Si at 2.55 to 2.67 Å and 5 Mo at 2.57 to 2.67 Å (of which 3 Mo are now 3.21 to 4.05 Å away and 3 Si are now 3.05 to 3.62 Å away), and lies 1.5 Å off the site.", "The defect's own relaxation in DD-RSH-CAM gained 0.01 eV at 0, 0.01 eV at −2 and 0.01 eV at −4.", "The search stops at a charge of −4, though the defect may have room for more electrons. So a level may be missing where the Fermi level is high. No sure result came of the search for a distortion that traps a hole at a charge of 0, so a lower state at a charge of +1 may have been missed.", "These further numbers aren't settled. States at a charge of −1 and −3 aren't counted, since a carrier is held only weakly or loosely, and a distortion that wasn't calculated might trap it. If they are counted, then by DD-RSH-CAM's own states, at 0, −1, −2, −3 and −4, (0/−1) lies 0.16 eV above the valence-band top, the metastable (−3/−4) lies 0.16 eV below the conduction-band bottom, (−1/−4) lies 0.12 eV below the conduction-band bottom, the metastable (−1/−2) lies 0.09 eV below the conduction-band bottom and the uncounted state at a charge of −3 misses being stable by 0.04 eV."]}, "run_times": ["HSE06 single point, with a search for lower states, in our DFT code (72 atoms): 628 s on 8 vCPUs (Intel Xeon).", "HSE06 relaxation, with a search for lower states, in our DFT code, 7 runs (72 atoms): 128 to 3,916 s each on 8 vCPUs (AMD EPYC, Intel Xeon).", "HSE06 band edges of the host in our DFT code, 2 runs (9 atoms): 9 to 14 s each on 16 vCPUs (AMD EPYC, Intel Xeon).", "HSE06 relaxation of the host's own cell in our DFT code (9 atoms): 14 s on 8 vCPUs (AMD EPYC).", "DD-RSH-CAM single point, with a search for lower states, in our DFT code (72 atoms): 1,109 s on 8 vCPUs (Intel Xeon).", "DD-RSH-CAM relaxation, with a search for lower states, in our DFT code, 7 runs (72 atoms): 228 to 1,262 s each on 8 vCPUs (AMD EPYC, Intel Xeon).", "DD-RSH-CAM band edges of the host in our DFT code, 2 runs (9 atoms): 12 to 18 s each on 16 vCPUs (AMD EPYC, Intel Xeon).", "DD-RSH-CAM relaxation of the host's own cell in our DFT code (9 atoms): 30 s on 8 vCPUs (Intel Xeon).", "HSE06 single point of a reference in our DFT code, 2 runs (2 to 4 atoms): 7 to 16 s each on 8 vCPUs (AMD EPYC).", "r²SCAN single point, with a search for lower states, in our DFT code, 4 runs (72 atoms): 48 to 158 s each on 8 vCPUs (AMD EPYC, Intel Xeon).", "r²SCAN single point of a reference in our DFT code, 2 runs (2 to 4 atoms): 3 to 5 s each on 8 vCPUs (AMD EPYC)."]}